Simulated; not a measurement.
{"formula": "Sc2WH6", "space_group": "Fm-3m", "property": "relaxed structure and formation energy", "method": {"name": "r²SCAN", "program": "dft", "known_error": "On compounds other than oxides and halides in our tests, it missed measured formation enthalpies by 0.06 eV per atom and volumes by 1.6% on average. Its competing phases and elements may have used any of our builds. Put on one zero, their energies agreed within 0.13 meV per atom in nine of ten, but about one magnetic run in fifty ended in another state."}, "notes": ["A learned potential took the relaxation's first steps, and DFT finished it. No distortion of lower symmetry was looked for, except any that an order of spins or orbitals brings, so the crystal may be unstable against one.", "The values with spin–orbit coupling rest on a further run, with no atom moved. All the others leave it out.", "The hull is built from a list of measured and predicted phases of these elements, in the same method. Most of those were relaxed by a learned potential and then loosely by DFT, which in a few left the potential's cell as it was.", "In our tests the cohesive energies of 22 transition metals missed by 0.4 eV per atom on average, and a compound carries its elements' errors in proportion.", "The formation energy leaves out zero-point energy, which matters with so much hydrogen.", "The formation energy is relative to hcp Sc (ferromagnetic in r²SCAN, unlike the real metal; the moments lower that metal by about 40 meV per Sc atom), bcc W and H₂ molecules.", "Our list of phases has no other structure of this formula, so none was compared."], "values": {"formation_energy_eV_per_atom": -0.457, "energy_above_hull_meV_per_atom": 78, "cohesive_energy_eV_per_atom": 3.79, "band_gap_eV": 1.04, "gap_is_direct": false, "least_direct_gap_eV": 1.11, "density_g_per_cm3": 5.92, "volume_Å3_per_atom": 8.72, "magnetic_order": "none", "formation_energy_with_spin_orbit_eV_per_atom": -0.45, "band_gap_with_spin_orbit_eV": 1.02, "least_direct_gap_with_spin_orbit_eV": 1.02, "dimensions_of_bonding": 3, "is_polar": false, "nearest_neighbours_Å": {"W–H": 1.8, "Sc–H": 2.41}, "neighbours": {"Sc": "12 H at 2.41 Å, 4 W at 2.94 Å and 6 Sc at 3.40 Å [ScH₁₂ cuboctahedron]", "W": "6 H at 1.80 Å and 8 Sc at 2.94 Å [WH₆ octahedron]", "H": "1 W at 1.80 Å and 4 Sc at 2.41 Å"}, "lowest_mixture_of_other_formulas": [{"formula": "ScH3", "space_group": "P6_3cm", "share_of_atoms": 0.889, "formation_energy_eV_per_atom": -0.602, "structure_is_by_analogy": true}, {"formula": "W", "share_of_atoms": 0.111}], "energy_above_that_mixture_meV_per_atom": 78}, "structure": {"cell": {"a": 6.796}, "sites": [["Sc", "8c", 0.25, 0.25, 0.25], ["W", "4a", 0, 0, 0], ["H", "24e", 0.2648, 0, 0]], "relaxed_in": "r²SCAN", "before_relaxation": {"source": "a calculated one from the Alexandria database", "space_group": "Fm-3m", "cell": {"a": 6.775}, "sites": [["Sc", "8c", 0.25, 0.25, 0.25], ["W", "4a", 0, 0, 0], ["H", "24e", 0.268, 0, 0]]}}, "notes_on_the_results": {"notes": ["Through its 12 H, Sc shares faces with 6 Sc and 4 W, and corners with 12 Sc. Through its 6 H, W shares faces with 8 Sc.", "No moments survive from a start with parallel spins.", "The band gap is indirect, from W to X. The least direct gap lies at X.", "At its size, the gap in r²SCAN is typically 20 to 40% too narrow, by our tests, and can be under half the real one."]}, "run_times": {"relaxation_and_ground_state": ["The learned potential PET-MAD, first guess at the structure, which DFT may not use (9 atoms): 17 s on 4 vCPUs (Intel Xeon).", "r²SCAN single point, 3 runs (9 atoms): from 4 s (5×5×5 k-mesh, spin-polarised) to 7 s (4×4×4 k-mesh) on 4 vCPUs (Intel Xeon), summing to 16 s.", "r²SCAN relaxation (9 atoms, 5×5×5 k-mesh, 5 steps): 5 s on 4 vCPUs (Intel Xeon).", "r²SCAN single point with band energies, 3 runs (9 atoms, 5×5×5 k-mesh): from 4 s (bands at 47 k-points) to 5 s (bands at 23 k-points) on 4 vCPUs (Intel Xeon), summing to 13 s.", "r²SCAN+SOC single point with band energies (9 atoms, 4×4×4 k-mesh, bands at 10 k-points): 6 s on 4 vCPUs (Intel Xeon).", "Together these used 3.8 vCPU-minutes."]}}